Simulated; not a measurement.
{"formula": "FeAsO4", "space_group": "Imma", "property": "phonon spectrum", "method": {"name": "harmonic phonons by finite displacements in r²SCAN+U", "program": "The DFT code for the forces and phonopy 4.13 for the interpolation, with our own scripts for the force constants and sums", "known_error": "In our tests of r²SCAN on magnetic insulators, mostly with a U, the highest optical frequency at Γ, without any longitudinal shift, was typically 1% from the measured one and at worst 35% (17 crystals), and the entropy, which lacks the spins' part, up to 22% too low (4)."}, "notes": ["The force constants are from frozen waves at 5 distinct wavevectors, on a superlattice that is at least 13 Å across.", "The LO–TO splitting is from Born charges and ε∞ found by perturbation theory with PBEsol+U, on the crystal as relaxed in PBEsol+U, with a U of 3.5 eV on Fe, so the longitudinal modes and the highest frequency are less sure than the rest.", "The optical frequencies at Γ are without the shift of the longitudinal modes.", "The sums over the modes are given whether or not the crystal survives to each temperature, and leave out anharmonicity, thermal expansion and the spins' part.", "An instability between the calculated wavevectors could be missed, as could a weak one to a uniform strain.", "The Debye temperature is that of a Debye spectrum with the same mean frequency, and can lie far from the usual one, which rests on the sound waves.", "The dispersion's lines are in the reciprocal axes of the conventional cell, and run from Γ up to the wave that doubles the primitive cell. A point with * is interpolated, which is least sure for the lowest branches, and can make a real mode imaginary. At ζ = 0 the longitudinal modes have their shift for that direction. Only the lowest and the highest modes are listed, and … stands for the rest.", "Wavevectors q are in the reciprocal axes of the conventional cell. After ≡ comes the shortest equivalent one.", "The remaining notes are on the crystal's structure and ground state.", "A real form can lie above another if it is made at high pressure or temperature. DFT can also misrank two forms, as r²SCAN puts rutile above anatase, and hcp Co above bcc.", "In our tests on oxides, the gap in r²SCAN with a U missed measured ones by 0.5 eV on average, and was about as often too wide as too narrow.", "r²SCAN+U can choose the wrong magnetic order, or give one to a crystal that really has none."], "structure": {"cell": {"a": 10.82, "b": 13.55, "c": 6.554}, "sites": [["Fe", "4a", 0, 0, 0], ["Fe", "8g", 0.25, 0.136, 0.25], ["As", "4e", 0, 0.25, 0.0692], ["As", "8g", 0.25, 0.5731, 0.25], ["O", "8h", 0, 0.1447, 0.9373], ["O", "8i", 0.1275, 0.25, 0.2245], ["O", "16j", 0.1361, 0.0156, 0.2093], ["O", "16j", 0.2185, 0.1395, 0.5449]], "relaxed_in": "r²SCAN+U (U = 2.5 eV on Fe)", "starting_structure": "a measured one from the Crystallography Open Database"}, "values": {"has_imaginary_modes": false, "highest_frequency_cm-1": 976, "optical_frequencies_at_gamma_cm-1": [66, 98, 104, 106, 115, 116, 116, 118, 119, 124, 138, 147, 155, 159, 169, 172, 179, 179, 179, 184, 188, 195, 198, 199, 200, 205, 207, 211, 225, 230, 235, 236, 237, 256, 256, 259, 264, 264, 269, 277, 281, 282, 287, 289, 299, 311, 324, 326, 326, 333, 343, 356, 361, 364, 367, 370, 377, 379, 385, 397, 403, 405, 414, 415, 422, 425, 427, 432, 432, 435, 446, 462, 469, 470, 473, 478, 488, 544, 551, 559, 568, 662, 666, 683, 726, 727, 748, 753, 760, 762, 768, 797, 811, 853, 864, 871, 874, 874, 879, 880, 900, 903, 915, 919, 937], "highest_longitudinal_frequency_at_gamma_cm-1": 974, "frequencies_at_zone_boundary_cm-1": {"q = (0, 0, 1) ≡ (0, 1, 0)": [53, 55, 64, 78, 87, 90, 97, 104, 112, 124, 129, 137, 138, 141, 144, 146, 156, 159, 167, 174, 178, 187, 189, 192, 197, 198, 200, 200, 206, 209, 214, 218, 218, 221, 233, 237, 244, 250, 262, 263, 265, 271, 278, 281, 291, 291, 296, 305, 307, 320, 330, 332, 341, 342, 356, 359, 366, 370, 372, 376, 400, 401, 401, 405, 408, 413, 413, 420, 420, 429, 429, 438, 438, 438, 446, 460, 476, 482, 492, 520, 551, 551, 565, 592, 662, 666, 683, 721, 726, 747, 749, 773, 775, 794, 807, 822, 852, 870, 871, 873, 874, 877, 882, 890, 913, 916, 929, 944], "q = (1/2, 1/2, 0)": [54, 54, 73, 73, 94, 94, 105, 105, 107, 107, 119, 119, 142, 142, 152, 152, 164, 164, 170, 170, 176, 176, 187, 187, 193, 193, 203, 203, 209, 209, 220, 220, 231, 231, 236, 236, 249, 249, 262, 262, 269, 269, 273, 273, 299, 299, 304, 304, 311, 311, 327, 327, 333, 333, 361, 361, 370, 370, 374, 374, 389, 389, 405, 405, 408, 408, 422, 422, 430, 430, 432, 432, 439, 439, 459, 459, 481, 481, 501, 501, 552, 552, 566, 566, 674, 674, 699, 699, 748, 748, 762, 762, 777, 777, 805, 805, 866, 866, 872, 872, 880, 880, 889, 889, 911, 911, 934, 934], "q = (1/2, 0, 1/2)": [58, 70, 93, 106, 110, 116, 117, 122, 124, 130, 131, 132, 137, 141, 150, 153, 168, 171, 177, 179, 181, 182, 187, 190, 191, 201, 202, 207, 207, 218, 219, 221, 228, 231, 232, 237, 239, 245, 250, 257, 260, 267, 275, 279, 289, 290, 293, 298, 303, 305, 318, 330, 336, 342, 354, 356, 356, 358, 361, 378, 381, 382, 392, 402, 409, 411, 423, 433, 435, 441, 443, 449, 451, 460, 462, 464, 475, 481, 483, 494, 551, 553, 560, 564, 672, 674, 691, 693, 740, 750, 751, 758, 765, 772, 790, 810, 852, 865, 873, 882, 891, 895, 901, 902, 924, 934, 962, 965], "q = (0, 1/2, 1/2)": [73, 80, 88, 97, 102, 105, 118, 123, 129, 131, 134, 138, 140, 142, 151, 159, 162, 170, 172, 177, 179, 183, 186, 188, 190, 195, 196, 202, 210, 221, 223, 225, 227, 228, 230, 242, 245, 246, 254, 256, 261, 264, 270, 282, 287, 289, 293, 300, 310, 315, 320, 321, 325, 338, 349, 353, 361, 367, 369, 377, 377, 383, 392, 395, 408, 410, 428, 430, 438, 438, 444, 452, 455, 456, 456, 470, 471, 472, 485, 511, 548, 556, 556, 565, 664, 664, 702, 704, 726, 745, 750, 768, 772, 779, 780, 802, 861, 862, 878, 881, 892, 892, 898, 906, 922, 935, 955, 973]}, "dispersion_cm-1": {"(ζ, 0, 0)": {"ζ = 0": [0, 0, 0, 66, 98, 105, 106, 115, 116, 116, 118, 119, 125, 138, 147, 155, 159, "…", 900, 903, 915, 919, 937], "ζ = 1/2*": [44, 51, 67, 82, 93, 94, 97, 105, 107, 109, 122, 128, 138, 143, 146, "…", 892, 914, 917, 918, 941], "ζ = 1": [53, 55, 64, 78, 87, 90, 97, 104, 112, 124, 129, 137, 138, 141, 144, "…", 890, 913, 916, 929, 944]}, "(0, ζ, 0)": {"ζ = 0": [0, 0, 0, 66, 98, 104, 106, 115, 116, 116, 118, 119, 124, 138, 147, 155, 160, "…", 900, 903, 915, 937, 940], "ζ = 1/2*": [35, 39, 60, 81, 88, 100, 101, 102, 107, 117, 120, 127, 132, 144, 149, "…", 890, 903, 921, 930, 943], "ζ = 1": [53, 55, 64, 78, 87, 90, 97, 104, 112, 124, 129, 137, 138, 141, 144, "…", 890, 913, 916, 929, 944]}, "(0, 0, ζ)": {"ζ = 0": [0, 0, 0, 66, 98, 104, 106, 115, 116, 116, 118, 119, 124, 138, 147, 155, 159, "…", 903, 915, 919, 937, 974], "ζ = 1/2*": [75, 80, 91, 99, 104, 105, 108, 109, 126, 131, 132, 139, 140, 145, 152, "…", 903, 921, 939, 955, 974], "ζ = 1": [53, 55, 64, 78, 87, 90, 97, 104, 112, 124, 129, 137, 138, 141, 144, "…", 890, 913, 916, 929, 944]}}, "density_of_states": {"bin_width_cm-1": 50, "percent_of_modes": [0, 4, 9, 11, 10, 9, 7, 9, 9, 6, 1, 3, 0, 3, 3, 4, 1, 6, 4, 1]}, "mean_frequency_cm-1": 406, "mean_frequency_by_element_cm-1": {"Fe": 244, "As": 324, "O": 467}, "debye_temperature_of_the_mean_frequency_K": 779, "widest_gap_cm-1": 70, "branch_groups": [{"branches": 84, "range_cm-1": [0, 592], "kinetic_energy_percent": {"O": 61, "Fe": 21, "As": 18}}, {"branches": 12, "range_cm-1": [662, 822], "kinetic_energy_percent": {"O": 86, "As": 13}}, {"branches": 12, "range_cm-1": [852, 976], "kinetic_energy_percent": {"O": 87, "As": 12}}], "zero_point_energy_meV_per_atom": 75.5, "vibrational_free_energy_meV_per_atom": {"50 K": 75, "100 K": 74, "200 K": 66, "298 K": 51, "600 K": -29, "1000 K": -189}, "vibrational_entropy_J_per_K_mol_atoms": {"50 K": 0.9, "100 K": 4.0, "200 K": 11.4, "298 K": 17.8, "600 K": 32.2, "1000 K": 44.1}, "isochoric_heat_capacity_J_per_K_mol_atoms": {"50 K": 2.3, "100 K": 7.2, "200 K": 14.1, "298 K": 18.0, "600 K": 22.6, "1000 K": 24.0}, "isochoric_specific_heat_at_298_K_J_per_g_K": 0.554, "mean_on_site_force_constant_N_per_m": {"Fe": 242, "As": 748, "O": 267}, "rms_displacement_along_one_axis_at_298_K_Å": {"Fe": 0.074, "As": 0.069, "O": 0.09}, "rms_displacement_along_one_axis_at_0_K_Å": {"Fe": 0.04, "As": 0.035, "O": 0.058}, "rms_displacement_by_axis_at_298_K_Å": {"Fe": {"a": 0.077, "b": 0.068, "c": 0.075}, "As": {"a": 0.075, "b": 0.063, "c": 0.067}, "O": {"a": 0.098, "b": 0.083, "c": 0.087}}}, "measured": ["Measured on FeAsO4 (phase not stated): heat capacity 117.05 J/(mol K) (298 K).", "Measured on FeAsO4 (phase not stated): heat capacity 117.05 J/(mol K), or 19.508 J/(K·mol of atoms) (298 K).", "Measured on FeAsO4 (phase not stated): standard entropy 161.54 J/(mol K) (298 K).", "Measured on FeAsO4 (phase not stated): standard entropy 161.54 J/(mol K), or 26.923 J/(K·mol of atoms) (298 K)."], "ground_state": {"method": "r²SCAN+U", "program": "dft", "energy_above_hull_meV_per_atom": 13, "magnetic_order": "antiferromagnetic"}, "notes_on_the_results": {"notes": ["The zone's boundary is listed only where a wave doubles the cell. The softest mode there has 35% of its kinetic energy on As, 35% on O and 30% on Fe, and moves the atoms mostly along c.", "The forces are those of its calculated antiferromagnetic order at 0 K.", "The remaining notes are on the crystal's structure and ground state.", "The crystal lies 13 meV per atom above another structure of this formula, one from our own calculations in space group Pbcn."]}, "run_times": {"this_property": ["r²SCAN+U single point, 138 runs (spin-polarised): from 45 s (72 atoms, 32 k-points) to 7.6 min (144 atoms, 16 k-points) on 16 vCPUs, summing to 8.6 h.", "PBEsol+U single point, 2 runs (72 atoms, spin-polarised): 17 s (12 k-points) and 30 s (54 k-points) on 16 vCPUs (AMD EPYC).", "PBEsol+U relaxation (72 atoms, 12 k-points, spin-polarised, 5 steps): 26 s on 16 vCPUs (AMD EPYC).", "PBEsol+U single point with band energies, 3 runs (72 atoms, 54 k-points, spin-polarised): from 64 s (bands at 7 k-points) to 99 s (bands at 41 k-points) on 16 vCPUs (AMD EPYC), summing to 4.0 min.", "PBEsol+U DFPT permittivity and Born charges with their ground state (72 atoms, 16 k-points, further k-points of its own for the field's response, spin-polarised): 2.8 min on 16 vCPUs (AMD EPYC).", "phonopy, phonon spectrum and thermal properties from given force constants (36 atoms): 17 s on 4 vCPUs (Intel Xeon).", "phonopy, phonon density of states from given force constants (36 atoms): 6 s on 4 vCPUs (Intel Xeon).", "phonopy, phonon dispersion from given force constants (36 atoms): 1 s on 4 vCPUs (AMD EPYC).", "Together these used 140 vCPU-hours."]}}